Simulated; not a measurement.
{"formula": "La4PtN2Te2", "space_group": "C2/m", "property": "effective masses", "method": {"name": "r²SCAN+rVV10 without spin–orbit coupling or phonons, as the bare bands' conductivity masses, averaged over each edge's carriers at 300 K", "program": "The DFT code and BoltzTraP2 26.3.1", "known_error": "In our tests against HSE06 with spin–orbit coupling, r²SCAN's mean masses were 8% off for the electrons of 12 semiconductors and 13% off for the holes of nine, which were mostly too light."}, "notes": ["A carrier's mass is the harmonic mean over directions.", "The distance to the next band is the least at one k-point, among the states within 0.1 eV of the edge.", "Spin–orbit coupling on its heavy atoms can change the masses markedly.", "Coordinates of k are in the reciprocal axes of the conventional cell.", "The remaining notes are on the crystal's structure and ground state.", "Without spin–orbit coupling, a narrow gap in r²SCAN+rVV10 of a compound of Sb, Te, Hg or Tl can be too wide as well as too narrow.", "With spin–orbit coupling a gap in r²SCAN+rVV10 is usually too narrow, so it needn't be nearer the real one than the gap without."], "structure": {"cell": {"a": 15.947, "b": 4.184, "c": 7.592, "beta": 109.61}, "sites": [["La", "4i", 0.2121, 0, 0.1589], ["La", "4i", 0.4625, 0, 0.2358], ["Pt", "2a", 0, 0, 0], ["N", "4i", 0.3274, 0, 0.0185], ["Te", "4i", 0.1299, 0, 0.5312]], "relaxed_in": "r²SCAN+rVV10", "starting_structure": "a calculated one from the Alexandria database"}, "values": {"electron_mass_mₑ": 0.89, "electron_masses_by_direction_mₑ": {"at 10° from c": 0.66, "along b": 0.81, "at 10° from the normal to the bc plane": 1.6}, "electron_density_of_states_mass_mₑ": 1.6, "effective_density_of_conduction_states_at_300_K_per_cm3": 5e+19, "conduction_bottom_at": "near k = (0.31, 0, −0.36)", "distance_to_the_next_conduction_band_eV": 0.85, "hole_mass_mₑ": 0.86, "hole_masses_by_direction_mₑ": {"at 6° from a": 0.45, "along b": 1.4, "at 6° from the normal to the ab plane": 1.9}, "hole_density_of_states_mass_mₑ": 1.8, "effective_density_of_valence_states_at_300_K_per_cm3": 6.1e+19, "valence_top_at": "zone-boundary point k = (0, 0, 0.5)", "distance_to_the_next_valence_band_eV": 0.08}, "ground_state": {"method": "r²SCAN+rVV10", "program": "dft", "energy_above_hull_meV_per_atom": 65, "magnetic_order": "none"}, "run_times": {"this_property": ["r²SCAN+rVV10 single point with band energies, 5 runs (9 atoms, 48 k-points): from 9 s (bands at 69 k-points) to 15 s (bands at 320 k-points) on 16 vCPUs (AMD EPYC), summing to 64 s.", "r²SCAN+rVV10 single point with band energies (9 atoms, 48 k-points, bands at 2 k-points): 15 s on 4 vCPUs (AMD EPYC).", "BoltzTraP2, band interpolation and Boltzmann transport (9 atoms, 5 bands, 575 irreducible k-points): 9 s on 4 vCPUs (Intel Xeon).", "Together these used 19 vCPU-minutes."]}}